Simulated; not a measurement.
{"formula": "CeCuSi", "space_group": "P6_3/mmc", "property": "magnetic ground state among collinear orders", "method": {"name": "r²SCAN", "program": "dft", "known_error": "On compounds of Ce, Yb and the actinides in our tests, it told rightly whether a magnet has a net moment or is an antiferromagnet in 29 of 41, and gave moments to 30 of 43 that have no magnetic order."}, "notes": ["The moments are spins alone, and a site's is that within a sphere whose radius is about 0.4 of its atom's shortest bond.", "The polarisation is averaged over about 0.1 eV.", "r²SCAN leaves the 4f electron of trivalent Ce at the Fermi level, which can make an insulator a metal. A partly filled 4f shell has several states in r²SCAN, and a calculation can end in one that is up to 0.1 eV per atom above the lowest.", "r²SCAN can give a metal moments that are too large, or that the real one lacks, and can choose the wrong order.", "The moment on Ce is the spin alone, without the orbital moment, which opposes the spin and is usually larger."], "caution": "Some of these results are doubtful; see the notes after them.", "values": {"magnetic_order": "ferromagnetic", "kind_of_order_is_decided_in_this_method": false, "net_moment_μB_per_formula_unit": 1.05, "magnetisation_T": 0.2, "site_moments_μB": {"Ce": 0.93}, "spin_polarisation_at_fermi_level_percent": 78, "list_of_orders": [{"order": "parallel spins", "energy_meV_per_magnetic_atom": 0}, {"order": "spins opposed in half of the Ce–Ce pairs at 4.09 Å, none at 4.17 Å and none at 7.22 Å", "energy_meV_per_magnetic_atom": 3.1}, {"order": "spins opposed in all of the Ce–Ce pairs at 4.09 Å, none at 4.17 Å and none at 7.22 Å", "energy_meV_per_magnetic_atom": 7.2}, {"order": "spins opposed in all of the Ce–Ce pairs at 4.09 Å, 2/3 at 4.17 Å and 2/3 at 7.22 Å", "energy_meV_per_magnetic_atom": 7.6}]}, "measured": ["The measured magnetic order is ferromagnetic, down to 1.3 K, by magnetic susceptibility and specific heat, on a polycrystal (Yang et al., Journal of Applied Physics, 1991).", "The measured net moment is about 1.2 μB per formula unit, extrapolated to zero field, at 4.2 K, by high-field magnetisation, on a powder (Yang et al., Journal of Applied Physics, 1991). In Ce the orbital moment opposes the spin and is often the larger, so the measured moment can't be compared with a calculated spin, and any nearness of the two is chance.", "A real order can be non-collinear, or repeat over a longer distance than any of the few arrangements that are calculated.", "A measured moment includes the orbital part, which a calculation without spin–orbit coupling leaves out.", "Measured: net moment 0.4 μB/atom (roughly, extrapolated to zero field, at 4.2 K, by high-field magnetisation, on a powder).", "Measured: ordered moment 1.25 μB (polycrystal, for Ce, 2.5 K, neutron powder diffraction).", "Measured: saturation moment per atom 0.4 μB (powder, 4.2 K, magnetization to 35 T extrapolated to zero field)."], "structure": {"cell": {"a": 4.167, "c": 8.175}, "sites": [["Ce", "2a", 0, 0, 0], ["Cu", "2c", "1/3", "2/3", 0.25], ["Si", "2d", "1/3", "2/3", 0.75]], "relaxed_in": "r²SCAN", "starting_structure": "a measured one from the Crystallography Open Database"}, "ground_state": {"method": "r²SCAN", "program": "dft", "energy_above_hull_meV_per_atom": 0}, "notes_on_the_results": {"notes": ["By their coarse meshes of k-points, the list's energies can be several meV off.", "Learned potentials relaxed some other structures of this formula and put them higher, and DFT didn't calculate them, so one may still be lower.", "The magnetic order is undecided, since the lowest states are too close to rank with confidence. One of them has opposed spins and no net moment, and the values are for another.", "This is the lowest state found from nine collinear starts. The list's distances and energies, per Ce, are from rougher runs with fewer k-points, on the structure relaxed from parallel spins. With the full k-points, and relaxed only where that promised a gain, the best other state of short period lies 7.4 meV per Ce higher. An order that turns over less often, as with two layers up and two down, lies closer to parallel spins, at +2.9 meV per Ce with the full k-points, but isn't counted as the best other state. The list leaves out further states, from +8.6 up."]}}